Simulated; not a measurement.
{"material": "amorphous SiO₂/largely crystalline HfO₂ with an oxide layer of 75% Ta and 25% Mg", "family": "dipole layers between amorphous silica and largely crystalline hafnia", "design": {"dopant": "Mg", "codopant": "Ta", "share": 75}, "added_cations_1e14_per_cm2": {"Mg": 1.81, "Ta": 5.44}, "method": "Learned potentials made this structure. NEP89 quenched the two films, and PET-MAD relaxed them, and then, with every mass set to 25 u, melted the middle of the stack at 5000 K, held it at 3200 K for 4.5 ps, cooled it to 1400 K in 9 ps and then to 100 K, and relaxed it. r²SCAN at 500 eV (PAW, Γ point, dipole correction) then relaxed it for up to 12 steps, towards 0.12 eV/Å. Atoms tagged 0 stayed where the potentials put them, and those tagged 2 moved as one body. The undoped stacks' and crystalline oxides' values were calculated beforehand in the DFT code, with the same PAW files. A threshold shift is the vacuum step of a blank, which is the same stack with a layer of HfO₂, less this stack's.", "check_against_measurements": "This method missed its check: for six elements, differences between mean shifts were 0.32 V off, where 0.25 was allowed and predicting no change gives 0.44. That supports a large change's direction, and not its size. The other quantities are unchecked.", "limits": "There is no silicon channel, gate metal or fixed charge, and the layer was put at the interface by hand. The potentials have no explicit long-range electrostatics. PET-MAD's energies favour large dipoles more than r²SCAN's do, so it probably exaggerates differences between layers. The slab's free faces can set its gap. The melt's height is fixed by an assumed volume for each oxide, which the added thickness mostly repeats.", "note": "This is one small glass. Its step scatters from glass to glass by 0.6 to 1.2 V, depending on the layer, so only the mean of many is a prediction. A state's shares are as the DFT code divides it among the atoms, and another division would give other shares.", "zero_of_the_shifts": "The blank only adds HfO₂ to HfO₂, which should shift nothing, yet its vacuum step lies 0.26 ± 0.05 V from that of the stack with no layer, for an unknown cause. So the zero of these shifts is unsure by about that much, and those from the blank were mostly more negative than the measured ones. This layer's mean shift is negative from the blank and positive from the stack with no layer, so the calculation doesn't show which way it moves a threshold.", "threshold_shift_of_all_cells_V": {"mean": -0.148, "standard_error": 0.067, "cells": 127, "mean_from_the_stack_with_no_layer": 0.116}, "r2SCAN": {"vacuum_step_hafnia_less_silica_eV": -1.769, "slab_gap_eV": 4.181, "highest_filled_state_shares": {"O": 0.96, "Si": 0.01, "Hf": 0.02, "Ta": 0.02, "Mg": 0.0}, "lowest_empty_state_shares": {"O": 0.35, "Si": 0.01, "Hf": 0.02, "Ta": 0.61, "Mg": 0.0}, "threshold_shift_V": 0.346, "largest_force_left_eV_per_angstrom": 0.073, "dopants": {"Mg": {"effective_coordination_number": 4.79, "oxygen_bond_angstrom": 2.094, "share_of_its_oxygens_on_Si": 0.3, "share_of_its_oxygens_on_Hf": 0.5}, "Ta": {"effective_coordination_number": 4.78, "oxygen_bond_angstrom": 1.917, "share_of_its_oxygens_on_Si": 0.33, "share_of_its_oxygens_on_Hf": 0.38}}, "Si_O_Si_bridges": 43, "oxygens_on_one_Si": 10, "O_O_bonds": 0}, "structure_from_the_learned_potentials": {"cell_angstrom": [10.5, 10.5, 29.0], "elements": "O O Si O O O O O O Si Si O Si Si Si O O O Si O O O Si O O O Si Si O O Si O O O Si O Si O O Si O O O O O Si O Si O Si Si O O Si Si Si O O O O O Si O O O O Si Si O O O O Hf Hf O Hf O O Hf O Hf O O Hf Hf O Hf O Hf O O O O O O Hf O O O O O Hf O Hf O O Hf Hf O O Hf O O O O O O O O O Hf O O O O Hf O O Hf Hf Hf O O Hf O Hf Hf O O O O O Hf O Ta Ta O O O O O O O Ta O O O O Ta Mg Mg O O Ta O O Ta O O", "tags": "1000010001111101010001000001111010010001110111011001110010010001001010101112121211112221212222111111221111212121222121221211221211112222222211221111111111111111111111111", "positions_angstrom": [[5.188, 4.472, 10.035], [2.27, 1.735, 8.291], [4.449, 5.534, 6.094], [8.019, 7.15, 5.101], [8.524, 3.012, 6.325], [10.396, 5.291, 10.353], [5.318, 6.712, 5.353], [0.569, 9.319, 8.541], [6.514, 10.289, 7.591], [3.078, 0.804, 9.46], [1.988, 8.171, 11.74], [5.637, 8.598, 9.452], [1.246, 1.968, 11.596], [0.464, 10.414, 13.221], [6.81, 8.898, 8.409], [6.638, 4.176, 12.676], [5.598, 1.404, 5.728], [8.317, 9.051, 9.041], [6.651, 0.181, 5.993], [6.735, 7.722, 7.299], [9.37, 0.597, 7.745], [4.086, 4.713, 12.349], [8.494, 4.187, 7.438], [1.124, 5.967, 8.216], [9.398, 8.479, 6.792], [2.342, 7.92, 7.07], [1.857, 1.486, 6.703], [9.84, 3.781, 10.103], [4.553, 1.047, 10.229], [2.253, 7.195, 12.987], [7.633, 2.938, 12.384], [7.057, 4.287, 8.138], [9.132, 4.594, 15.671], [2.818, 5.676, 5.999], [5.484, 4.293, 8.483], [2.128, 0.906, 10.766], [4.62, 2.615, 6.226], [8.17, 0.663, 5.556], [8.886, 5.684, 7.022], [4.927, 8.46, 10.898], [0.955, 9.299, 12.194], [8.076, 5.646, 18.093], [1.88, 10.378, 6.471], [4.961, 6.852, 11.181], [0.649, 2.932, 10.488], [1.267, 6.003, 9.829], [4.791, 5.529, 7.689], [8.619, 3.011, 15.464], [5.723, 9.638, 11.73], [1.972, 9.331, 7.705], [1.638, 6.504, 6.75], [8.641, 3.357, 11.142], [0.035, 1.208, 12.355], [4.204, 5.415, 10.924], [9.27, 1.555, 6.421], [6.573, 7.714, 5.679], [1.258, 7.464, 10.482], [0.367, 1.914, 6.144], [4.869, 4.063, 5.494], [6.705, 1.66, 11.872], [4.868, 2.918, 7.827], [9.285, 6.987, 6.139], [3.149, 9.836, 8.697], [6.651, 10.476, 16.425], [9.59, 3.572, 8.466], [6.321, 9.27, 5.206], [5.369, 0.738, 11.656], [9.541, 9.507, 8.048], [3.372, 8.827, 11.173], [3.066, 2.214, 5.906], [2.74, 5.41, 10.221], [0.346, 6.641, 5.748], [4.89, 4.166, 19.679], [8.306, 4.367, 19.761], [10.254, 0.53, 20.066], [3.062, 0.746, 22.362], [6.461, 0.492, 20.154], [8.312, 9.838, 21.883], [4.808, 9.671, 19.854], [6.561, 7.433, 23.896], [10.265, 1.395, 18.032], [4.35, 6.286, 14.439], [8.327, 0.836, 18.435], [6.512, 1.605, 17.872], [10.062, 5.994, 22.373], [3.058, 4.62, 23.847], [8.315, 3.329, 23.469], [1.64, 5.19, 15.157], [4.813, 8.581, 23.467], [1.578, 0.242, 18.009], [1.313, 7.11, 22.081], [4.81, 1.865, 22.076], [4.812, 7.112, 22.078], [3.06, 9.87, 23.83], [9.816, 6.986, 16.661], [8.301, 9.741, 19.787], [1.404, 2.862, 17.964], [1.287, 8.078, 18.386], [3.111, 7.06, 16.64], [9.948, 9.968, 16.851], [10.06, 7.432, 23.896], [3.062, 5.993, 22.373], [3.111, 0.536, 20.138], [1.291, 4.214, 19.698], [7.344, 2.677, 16.414], [9.863, 3.193, 19.3], [6.561, 5.996, 22.37], [3.1, 1.734, 18.295], [10.066, 2.18, 23.89], [4.8, 2.809, 18.052], [8.312, 8.584, 23.468], [6.769, 3.162, 19.453], [8.317, 4.588, 21.89], [1.316, 1.864, 22.071], [1.307, 9.836, 21.883], [8.274, 8.185, 18.485], [6.564, 9.876, 23.839], [3.103, 8.45, 20.066], [4.817, 9.837, 21.884], [10.067, 4.622, 23.847], [1.358, 9.58, 19.786], [3.062, 2.176, 23.896], [10.07, 8.544, 20.146], [6.618, 5.646, 20.292], [4.808, 4.586, 21.89], [4.811, 3.329, 23.471], [10.013, 5.679, 20.223], [6.562, 4.623, 23.841], [3.015, 6.931, 18.62], [6.512, 7.028, 18.769], [10.061, 7.088, 18.707], [2.888, 5.656, 20.228], [8.31, 7.113, 22.079], [10.064, 0.745, 22.363], [6.562, 2.183, 23.892], [1.312, 8.58, 23.468], [6.562, 0.747, 22.364], [3.064, 7.43, 23.899], [10.061, 9.874, 23.838], [8.313, 1.864, 22.076], [1.17, 5.514, 18.192], [3.069, 3.168, 19.84], [1.315, 3.329, 23.469], [1.312, 4.585, 21.888], [3.198, 1.774, 14.166], [5.393, 9.171, 16.619], [4.825, 5.715, 18.469], [1.234, 8.362, 15.276], [4.026, 9.398, 15.473], [4.431, 0.986, 13.007], [6.508, 8.481, 20.167], [6.508, 7.474, 16.631], [4.362, 3.264, 14.637], [5.229, 4.716, 13.886], [3.042, 1.477, 16.054], [2.126, 2.63, 12.83], [6.682, 5.212, 15.111], [4.747, 0.201, 17.997], [7.985, 6.218, 15.986], [0.587, 4.286, 16.535], [2.188, 10.064, 16.031], [9.94, 2.336, 16.198], [8.366, 2.677, 13.86], [9.901, 8.677, 15.571], [8.41, 7.579, 14.774], [9.726, 9.873, 14.075], [2.53, 6.734, 14.895], [4.818, 8.254, 18.295], [1.729, 0.362, 14.185]]}, "structure_after_r2SCAN": {"cell_angstrom": [10.5, 10.5, 29.0], "elements": "O O Si O O O O O O Si Si O Si Si Si O O O Si O O O Si O O O Si Si O O Si O O O Si O Si O O Si O O O O O Si O Si O Si Si O O Si Si Si O O O O O Si O O O O Si Si O O O O Hf Hf O Hf O O Hf O Hf O O Hf Hf O Hf O Hf O O O O O O Hf O O O O O Hf O Hf O O Hf Hf O O Hf O O O O O O O O O Hf O O O O Hf O O Hf Hf Hf O O Hf O Hf Hf O O O O O Hf O Ta Ta O O O O O O O Ta O O O O Ta Mg Mg O O Ta O O Ta O O", "tags": "1000010001111101010001000001111010010001110111011001110010010001001010101112121211112221212222111111221111212121222121221211221211112222222211221111111111111111111111111", "positions_angstrom": [[5.175, 4.44, 10.029], [2.27, 1.735, 8.291], [4.449, 5.534, 6.094], [8.019, 7.15, 5.101], [8.524, 3.012, 6.325], [10.371, 5.276, 10.365], [5.318, 6.712, 5.353], [0.569, 9.319, 8.541], [6.514, 10.289, 7.591], [3.067, 0.795, 9.442], [1.957, 8.148, 11.619], [5.63, 8.543, 9.432], [1.173, 1.912, 11.54], [0.313, 10.319, 13.059], [6.81, 8.898, 8.409], [6.494, 4.021, 12.563], [5.598, 1.404, 5.728], [8.315, 9.052, 9.041], [6.651, 0.181, 5.993], [6.735, 7.722, 7.299], [9.37, 0.597, 7.745], [3.949, 4.582, 12.272], [8.494, 4.187, 7.438], [1.124, 5.967, 8.216], [9.398, 8.479, 6.792], [2.342, 7.92, 7.07], [1.857, 1.486, 6.703], [9.813, 3.772, 10.09], [4.546, 1.004, 10.177], [2.215, 7.098, 12.808], [7.552, 2.845, 12.258], [7.057, 4.287, 8.138], [9.024, 4.408, 15.501], [2.818, 5.676, 5.999], [5.484, 4.293, 8.483], [2.107, 0.878, 10.739], [4.62, 2.615, 6.226], [8.17, 0.663, 5.556], [8.886, 5.684, 7.022], [4.9, 8.395, 10.865], [0.873, 9.227, 12.052], [7.931, 5.445, 17.85], [1.88, 10.378, 6.471], [4.887, 6.791, 11.173], [0.622, 2.921, 10.458], [1.241, 5.96, 9.808], [4.791, 5.529, 7.689], [8.496, 2.835, 15.299], [5.706, 9.552, 11.706], [1.972, 9.331, 7.705], [1.638, 6.504, 6.75], [8.583, 3.337, 11.073], [-0.078, 1.128, 12.201], [4.146, 5.352, 10.89], [9.27, 1.555, 6.421], [6.573, 7.714, 5.679], [1.26, 7.453, 10.354], [0.367, 1.914, 6.144], [4.869, 4.063, 5.494], [6.695, 1.541, 11.736], [4.868, 2.918, 7.827], [9.285, 6.987, 6.139], [3.149, 9.836, 8.697], [6.486, 10.242, 16.196], [9.59, 3.572, 8.466], [6.321, 9.27, 5.206], [5.348, 0.646, 11.582], [9.541, 9.507, 8.048], [3.354, 8.814, 11.124], [3.066, 2.214, 5.906], [2.698, 5.34, 10.172], [0.346, 6.641, 5.748], [4.729, 3.945, 19.418], [8.143, 4.14, 19.502], [10.085, 0.292, 19.816], [2.887, 0.496, 22.095], [6.281, 0.265, 19.87], [8.137, 9.588, 21.617], [4.639, 9.432, 19.591], [6.386, 7.183, 23.63], [10.104, 1.164, 17.791], [4.255, 6.114, 14.357], [8.171, 0.611, 18.195], [6.353, 1.363, 17.655], [9.887, 5.744, 22.107], [2.883, 4.37, 23.58], [8.14, 3.079, 23.203], [1.516, 5.03, 14.935], [4.638, 8.331, 23.201], [1.418, 0.015, 17.782], [1.138, 6.86, 21.814], [4.636, 1.614, 21.81], [4.637, 6.862, 21.812], [2.885, 9.62, 23.563], [9.67, 6.82, 16.421], [8.136, 9.507, 19.525], [1.248, 2.64, 17.744], [1.11, 7.851, 18.156], [2.926, 7.014, 16.414], [9.797, 9.775, 16.61], [9.885, 7.182, 23.629], [2.887, 5.743, 22.107], [2.942, 0.292, 19.896], [1.127, 3.991, 19.443], [7.226, 2.469, 16.237], [9.69, 2.968, 19.049], [6.386, 5.746, 22.104], [2.942, 1.512, 18.081], [9.891, 1.929, 23.623], [4.649, 2.573, 17.83], [8.137, 8.334, 23.202], [6.616, 2.936, 19.207], [8.142, 4.338, 21.624], [1.141, 1.614, 21.805], [1.132, 9.585, 21.616], [8.102, 7.971, 18.229], [6.389, 9.626, 23.573], [2.941, 8.21, 19.81], [4.642, 9.586, 21.617], [9.892, 4.372, 23.581], [1.187, 9.345, 19.535], [2.887, 1.926, 23.63], [9.888, 8.311, 19.896], [6.437, 5.412, 20.022], [4.632, 4.336, 21.624], [4.636, 3.079, 23.205], [9.852, 5.446, 19.965], [6.387, 4.372, 23.575], [2.846, 6.715, 18.379], [6.339, 6.807, 18.511], [9.89, 6.867, 18.462], [2.717, 5.426, 19.97], [8.136, 6.863, 21.812], [9.889, 0.494, 22.097], [6.387, 1.932, 23.626], [1.137, 8.329, 23.201], [6.387, 0.497, 22.098], [2.889, 7.18, 23.633], [9.886, 9.624, 23.572], [8.138, 1.614, 21.81], [1.021, 5.293, 17.931], [2.911, 2.953, 19.608], [1.14, 3.078, 23.203], [1.137, 4.334, 21.622], [3.088, 1.589, 14.06], [5.21, 8.957, 16.352], [4.646, 5.485, 18.196], [1.061, 8.182, 15.012], [3.871, 9.245, 15.171], [4.379, 0.907, 12.896], [6.337, 8.244, 19.915], [6.359, 7.27, 16.38], [4.19, 3.102, 14.581], [5.089, 4.518, 13.8], [2.904, 1.255, 15.926], [2.013, 2.54, 12.809], [6.563, 4.958, 14.992], [4.567, -0.044, 17.74], [7.862, 6.038, 15.77], [0.47, 4.073, 16.296], [2.023, 9.84, 15.834], [9.82, 2.134, 15.981], [8.281, 2.532, 13.704], [9.734, 8.501, 15.308], [8.269, 7.368, 14.517], [9.55, 9.736, 13.846], [2.408, 6.571, 14.679], [4.665, 8.023, 18.042], [1.563, 0.238, 14.051]]}, "run_times": ["melt and quench of 2 cells with the learned potential PET-MAD, 64 runs (169 atoms): 2,224 to 4,476 s each on 4 vCPUs (AMD EPYC, Intel Xeon).", "r²SCAN relaxation, 128 runs (169 atoms): 119 to 1,225 s each on 16 vCPUs (AMD EPYC, Intel Xeon).", "HSE06 single point, 4 runs (169 atoms): 440 to 830 s each on 16 vCPUs (AMD EPYC, Intel Xeon)."]}